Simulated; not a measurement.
{"material": "amorphous SiO₂/largely crystalline HfO₂ with an oxide layer of 75% Li and 25% V", "family": "dipole layers between amorphous silica and largely crystalline hafnia", "design": {"dopant": "V", "codopant": "Li", "share": 75}, "added_cations_1e14_per_cm2": {"Li": 5.44, "V": 1.81}, "method": "Learned potentials made this structure. NEP89 quenched the two films, and PET-MAD relaxed them, and then, with every mass set to 25 u, melted the middle of the stack at 5000 K, held it at 3200 K for 4.5 ps, cooled it to 1400 K in 9 ps and then to 100 K, and relaxed it. r²SCAN at 500 eV (PAW, Γ point, dipole correction) then relaxed it for up to 12 steps, towards 0.12 eV/Å. Atoms tagged 0 stayed where the potentials put them, and those tagged 2 moved as one body. The undoped stacks' and crystalline oxides' values were calculated beforehand in the DFT code, with the same PAW files. A threshold shift is the vacuum step of a blank, which is the same stack with a layer of HfO₂, less this stack's.", "check_against_measurements": "This method missed its check: for six elements, differences between mean shifts were 0.32 V off, where 0.25 was allowed and predicting no change gives 0.44. That supports a large change's direction, and not its size. The other quantities are unchecked. No measured shift was compared for Li. No measured shift was compared for V.", "limits": "There is no silicon channel, gate metal or fixed charge, and the layer was put at the interface by hand. The potentials have no explicit long-range electrostatics. PET-MAD's energies favour large dipoles more than r²SCAN's do, so it probably exaggerates differences between layers. The slab's free faces can set its gap. The melt's height is fixed by an assumed volume for each oxide, which the added thickness mostly repeats.", "note": "This is one small glass. Its step scatters from glass to glass by 0.6 to 1.2 V, depending on the layer, so only the mean of many is a prediction. A state's shares are as the DFT code divides it among the atoms, and another division would give other shares.", "zero_of_the_shifts": "The blank only adds HfO₂ to HfO₂, which should shift nothing, yet its vacuum step lies 0.26 ± 0.05 V from that of the stack with no layer, for an unknown cause. So the zero of these shifts is unsure by about that much, and those from the blank were mostly more negative than the measured ones.", "threshold_shift_of_all_cells_V": {"mean": -0.813, "standard_error": 0.087, "cells": 126, "mean_from_the_stack_with_no_layer": -0.547}, "r2SCAN": {"vacuum_step_hafnia_less_silica_eV": -1.12, "slab_gap_eV": 2.474, "highest_filled_state_shares": {"O": 0.95, "Si": 0.0, "Hf": 0.04, "Li": 0.01, "V": 0.0}, "lowest_empty_state_shares": {"O": 0.21, "Si": 0.0, "Hf": 0.04, "Li": 0.01, "V": 0.74}, "threshold_shift_V": -0.54, "largest_force_left_eV_per_angstrom": 0.157, "dopants": {"Li": {"effective_coordination_number": 2.88, "oxygen_bond_angstrom": 1.94, "share_of_its_oxygens_on_Si": 0.5, "share_of_its_oxygens_on_Hf": 0.5}, "V": {"effective_coordination_number": 3.64, "oxygen_bond_angstrom": 1.721, "share_of_its_oxygens_on_Si": 0.11, "share_of_its_oxygens_on_Hf": 0.67}}, "Si_O_Si_bridges": 44, "oxygens_on_one_Si": 8, "O_O_bonds": 0}, "structure_from_the_learned_potentials": {"cell_angstrom": [10.5, 10.5, 28.0], "elements": "O O O O O O Si O O O O Si O Si O O O O O O Si Si O O O Si O O Si Si O O Si O O O Si Si O O O Si O Si O Si O O O O O Si Si Si O O Si Si O Si O Si O Si O O O Si O O O Si O Hf Hf O O Hf O Hf Hf O O Hf O O Hf O O O O O Hf Hf Hf O O O O O O Hf O Hf O O O Hf O Hf O Hf Hf Hf O O Hf O O O O O O Hf O O O O O O O O Hf O O O Hf Hf O O Hf Hf O O O O Li Li Li O Li Li Li O V V O O O O", "tags": "0111001010010010101010111001010000101100101101000110011100100100110111011222112211222222211111112221222212221112211111212111122211211221212221111111111111111111", "positions_angstrom": [[5.513, 0.102, 5.549], [9.504, 0.596, 9.7], [0.015, 6.428, 12.131], [6.12, 7.01, 10.479], [1.048, 9.253, 6.312], [4.401, 6.578, 8.437], [4.314, 3.611, 9.684], [0.268, 1.223, 5.508], [5.949, 1.076, 12.416], [9.171, 1.807, 7.494], [7.974, 6.078, 5.379], [5.721, 2.558, 11.746], [6.774, 4.021, 6.358], [9.333, 6.546, 8.121], [8.18, 10.305, 11.894], [2.059, 8.61, 8.626], [10.008, 8.746, 10.794], [5.366, 3.629, 8.439], [9.313, 6.486, 9.733], [2.837, 3.448, 8.999], [5.098, 7.695, 9.379], [8.251, 4.642, 6.158], [4.538, 4.821, 10.677], [8.14, 7.332, 11.98], [5.021, 3.28, 13.092], [6.03, 10.327, 8.563], [4.247, 4.987, 6.395], [6.426, 0.092, 10.069], [10.263, 1.562, 8.646], [2.486, 8.664, 10.221], [8.074, 7.434, 7.566], [4.642, 2.486, 6.14], [9.298, 1.867, 5.874], [9.106, 3.44, 5.436], [0.024, 0.558, 12.074], [2.879, 0.58, 6.048], [6.598, 10.345, 11.655], [1.561, 5.978, 11.782], [4.71, 0.629, 8.022], [7.489, 8.835, 5.453], [1.952, 0.853, 13.565], [4.408, 0.924, 6.432], [2.05, 7.314, 10.969], [1.627, 0.773, 11.979], [7.22, 0.104, 7.509], [5.826, 3.05, 14.49], [5.75, 8.758, 8.326], [9.016, 5.047, 7.547], [2.831, 7.26, 6.492], [1.927, 2.19, 11.228], [2.151, 10.037, 11.04], [1.318, 0.357, 6.428], [1.547, 7.996, 7.218], [1.618, 3.334, 10.102], [2.459, 5.47, 12.975], [1.349, 4.786, 10.685], [7.268, 7.373, 6.133], [4.265, 6.544, 6.815], [6.013, 8.964, 12.224], [5.257, 3.793, 6.827], [1.049, 0.831, 7.965], [6.537, 7.449, 12.038], [5.643, 7.14, 6.173], [7.098, 10.354, 5.897], [4.646, 2.274, 10.568], [4.098, 8.61, 10.233], [0.276, 7.023, 7.501], [9.553, 10.27, 11.087], [6.043, 6.563, 13.284], [0.189, 2.915, 9.406], [8.124, 0.929, 5.236], [9.52, 7.238, 11.174], [2.162, 4.953, 19.148], [0.464, 1.958, 22.334], [0.464, 7.213, 22.332], [5.717, 3.111, 22.756], [1.567, 0.157, 16.757], [5.86, 3.55, 17.227], [9.218, 8.363, 22.757], [9.215, 9.798, 21.228], [0.673, 0.66, 18.611], [9.703, 0.051, 15.636], [2.209, 8.361, 22.758], [7.464, 7.214, 22.337], [7.464, 0.709, 20.747], [3.963, 0.709, 20.745], [2.214, 4.547, 21.235], [5.714, 8.362, 22.765], [9.214, 5.92, 22.706], [3.946, 4.45, 17.292], [9.276, 10.411, 18.909], [0.472, 8.411, 17.516], [7.212, 6.31, 18.583], [0.861, 1.224, 15.207], [7.29, 0.727, 18.584], [8.535, 5.073, 14.342], [7.468, 3.435, 20.941], [3.964, 5.96, 20.75], [0.467, 5.952, 20.753], [7.807, 2.384, 17.468], [0.466, 3.426, 20.943], [3.964, 7.211, 22.337], [5.711, 0.671, 22.702], [2.213, 9.796, 21.227], [7.372, 2.53, 14.167], [0.464, 8.676, 20.934], [2.217, 5.919, 22.707], [5.716, 4.552, 21.231], [5.556, 7.3, 19.122], [3.986, 0.531, 18.642], [2.348, 8.258, 15.516], [5.714, 9.799, 21.233], [9.218, 4.549, 21.234], [7.002, 6.288, 15.148], [9.239, 4.829, 19.095], [8.942, 7.351, 18.322], [2.076, 3.611, 17.52], [5.73, 10.025, 19.173], [2.212, 3.108, 22.763], [9.817, 2.824, 15.35], [3.964, 3.434, 20.946], [6.094, 6.915, 16.793], [7.589, 4.935, 16.993], [4.055, 6.057, 18.672], [5.862, 4.498, 15.226], [9.213, 0.668, 22.701], [3.965, 8.682, 20.948], [0.464, 0.702, 20.749], [0.474, 5.102, 17.115], [0.18, 2.474, 17.92], [7.463, 5.961, 20.753], [2.505, 7.244, 18.088], [9.076, 8.938, 16.723], [9.214, 3.11, 22.76], [5.712, 5.92, 22.705], [5.814, 4.703, 19.038], [7.464, 1.965, 22.33], [0.42, 6.506, 18.551], [7.463, 8.683, 20.946], [2.213, 0.666, 22.699], [3.963, 1.961, 22.331], [9.292, 3.837, 17.345], [2.21, 9.955, 19.18], [3.918, 9.538, 17.244], [8.407, 7.684, 15.416], [7.013, 3.354, 11.248], [4.302, 5.206, 12.5], [2.298, 4.108, 14.175], [6.384, 4.973, 10.415], [2.552, 1.987, 18.572], [7.951, 1.034, 15.633], [8.813, 3.176, 10.978], [5.664, 8.678, 17.582], [1.943, 2.892, 15.651], [2.307, 8.8, 16.986], [8.888, 3.477, 14.004], [5.351, 2.158, 15.732], [9.72, 3.293, 12.615], [7.359, 9.974, 17.053], [5.48, 1.912, 18.395]]}, "structure_after_r2SCAN": {"cell_angstrom": [10.5, 10.5, 28.0], "elements": "O O O O O O Si O O O O Si O Si O O O O O O Si Si O O O Si O O Si Si O O Si O O O Si Si O O O Si O Si O Si O O O O O Si Si Si O O Si Si O Si O Si O Si O O O Si O O O Si O Hf Hf O O Hf O Hf Hf O O Hf O O Hf O O O O O Hf Hf Hf O O O O O O Hf O Hf O O O Hf O Hf O Hf Hf Hf O O Hf O O O O O O Hf O O O O O O O O Hf O O O Hf Hf O O Hf Hf O O O O Li Li Li O Li Li Li O V V O O O O", "tags": "0111001010010010101010111001010000101100101101000110011100100100110111011222112211222222211111112221222212221112211111212111122211211221212221111111111111111111", "positions_angstrom": [[5.513, 0.102, 5.549], [9.557, 0.699, 9.808], [0.06, 6.478, 12.123], [6.173, 7.021, 10.413], [1.048, 9.253, 6.312], [4.401, 6.578, 8.437], [4.304, 3.626, 9.682], [0.268, 1.223, 5.508], [5.958, 1.103, 12.396], [9.171, 1.807, 7.494], [7.974, 6.078, 5.379], [5.703, 2.585, 11.736], [6.774, 4.021, 6.358], [9.333, 6.546, 8.121], [8.233, 10.408, 11.948], [2.059, 8.61, 8.626], [10.026, 8.804, 10.789], [5.366, 3.629, 8.439], [9.329, 6.525, 9.732], [2.837, 3.448, 8.999], [5.105, 7.695, 9.36], [8.251, 4.642, 6.158], [4.542, 4.851, 10.656], [8.182, 7.403, 11.963], [5.07, 3.291, 13.126], [6.03, 10.327, 8.563], [4.247, 4.987, 6.395], [6.493, 0.132, 10.047], [10.263, 1.562, 8.646], [2.517, 8.698, 10.197], [8.074, 7.434, 7.566], [4.642, 2.486, 6.14], [9.298, 1.867, 5.874], [9.106, 3.44, 5.436], [0.157, 0.509, 12.183], [2.879, 0.58, 6.048], [6.657, 10.403, 11.635], [1.588, 6.003, 11.724], [4.71, 0.629, 8.022], [7.489, 8.835, 5.453], [2.268, 1.07, 13.386], [4.408, 0.924, 6.432], [2.065, 7.382, 10.978], [1.726, 0.846, 11.884], [7.22, 0.104, 7.509], [6.043, 3.08, 14.433], [5.75, 8.758, 8.326], [9.016, 5.047, 7.547], [2.831, 7.26, 6.492], [1.836, 2.278, 11.135], [2.212, 10.124, 10.922], [1.318, 0.357, 6.428], [1.547, 7.996, 7.218], [1.562, 3.419, 10.016], [2.54, 5.434, 12.839], [1.322, 4.893, 10.554], [7.268, 7.373, 6.133], [4.265, 6.544, 6.815], [6.073, 9.008, 12.157], [5.257, 3.793, 6.827], [1.049, 0.831, 7.965], [6.582, 7.497, 11.949], [5.643, 7.14, 6.173], [7.098, 10.354, 5.897], [4.587, 2.297, 10.598], [4.127, 8.604, 10.238], [0.276, 7.023, 7.501], [9.624, 10.324, 11.171], [6.03, 6.598, 13.147], [0.166, 2.993, 9.277], [8.124, 0.929, 5.236], [9.566, 7.283, 11.162], [2.58, 5.393, 18.777], [0.97, 2.388, 22.003], [0.971, 7.643, 22.001], [6.224, 3.541, 22.424], [1.938, 0.502, 16.461], [6.303, 3.884, 17.082], [9.725, 8.792, 22.426], [9.722, 10.228, 20.897], [1.167, 1.088, 18.314], [10.06, 0.289, 15.322], [2.716, 8.79, 22.427], [7.97, 7.644, 22.006], [7.97, 1.138, 20.416], [4.47, 1.138, 20.414], [2.721, 4.977, 20.904], [6.221, 8.792, 22.433], [9.721, 6.35, 22.374], [4.389, 4.698, 17.078], [9.769, 10.764, 18.572], [0.962, 8.692, 17.057], [7.863, 6.655, 18.4], [1.152, 1.562, 14.968], [7.774, 1.13, 18.293], [8.592, 5.244, 13.996], [7.974, 3.865, 20.609], [4.471, 6.39, 20.419], [0.974, 6.381, 20.421], [8.24, 2.808, 17.204], [0.972, 3.855, 20.612], [4.47, 7.641, 22.005], [6.218, 1.1, 22.371], [2.72, 10.226, 20.896], [7.571, 2.592, 13.989], [0.971, 9.105, 20.603], [2.724, 6.348, 22.375], [6.222, 4.981, 20.9], [6.248, 7.746, 18.654], [4.47, 0.968, 18.3], [2.881, 8.699, 15.129], [6.22, 10.229, 20.902], [9.725, 4.979, 20.903], [7.076, 6.487, 14.995], [9.644, 5.15, 18.767], [9.514, 7.752, 18.148], [2.502, 3.999, 17.162], [6.197, 10.428, 18.84], [2.719, 3.537, 22.432], [10.114, 3.156, 15.004], [4.471, 3.864, 20.615], [5.735, 6.894, 16.362], [7.991, 5.402, 16.709], [4.673, 6.52, 18.141], [6.233, 4.556, 15.065], [9.72, 1.098, 22.37], [4.472, 9.112, 20.616], [0.97, 1.131, 20.418], [0.906, 5.481, 16.765], [0.584, 2.838, 17.522], [7.97, 6.391, 20.422], [3.027, 7.668, 17.731], [9.484, 9.238, 16.512], [9.721, 3.54, 22.429], [6.219, 6.35, 22.374], [6.317, 5.137, 18.758], [7.971, 2.394, 21.999], [1.053, 6.886, 18.201], [7.97, 9.112, 20.615], [2.72, 1.096, 22.368], [4.47, 2.39, 22.0], [9.723, 4.237, 16.973], [2.71, 10.37, 18.851], [4.375, 9.988, 16.898], [8.412, 7.925, 15.477], [6.976, 3.364, 11.174], [4.367, 5.527, 12.417], [2.943, 3.823, 13.665], [6.377, 4.994, 10.392], [2.97, 2.378, 18.239], [8.259, 1.086, 15.248], [8.741, 3.172, 10.725], [6.145, 9.179, 17.28], [2.338, 3.17, 15.346], [2.782, 9.215, 16.607], [9.02, 3.661, 13.71], [5.612, 2.281, 15.748], [9.734, 3.428, 12.265], [7.797, 10.356, 16.778], [5.999, 2.345, 18.331]]}, "run_times": ["melt and quench of 2 cells with the learned potential PET-MAD, 64 runs (160 atoms): 2,052 to 5,844 s each on 4 vCPUs (AMD EPYC, Intel Xeon).", "r²SCAN relaxation, 127 runs (160 atoms): 99 to 671 s each on 16 vCPUs (AMD EPYC, Intel Xeon).", "HSE06 single point, 4 runs (160 atoms): 463 to 882 s each on 16 vCPUs (AMD EPYC, Intel Xeon)."]}